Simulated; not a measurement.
{"formula": "Na3PaGe2Se6", "space_group": "C2/m", "property": "refractive index and optical absorption", "method": {"name": "r²SCAN+rVV10 by independent particles, moved to HSE06's gap, without excitons, local fields, phonons or spin–orbit coupling", "program": "dft", "known_error": "In our tests on 54 crystals with direct gaps over 1.2 eV, it missed the refractive index measured below the gap by 3% on average, while Abbe numbers were about a quarter too high, and absorption near the edge was often only half the measured."}, "notes": ["If p, d or f levels of Pa form a band edge, spin–orbit coupling mixes them, which can brighten a weak or forbidden transition, though not one that parity forbids. r²SCAN+rVV10 misplaces the f levels of Pa, so the transitions from or to them are unreliable.", "The onsets share the error of HSE06's gap. In our three tests on gaps that end in an empty f level, HSE06 without spin–orbit coupling lay 0 to 1.1 eV above the measured optical gap.", "Coordinates of k are in the reciprocal axes of the conventional cell.", "The remaining notes are on the crystal's structure and ground state.", "Few compounds of Pa have been made, so a missing competing phase is likelier than usual.", "The gap in r²SCAN+rVV10 is typically 20 to 30% too narrow, by our tests.", "With spin–orbit coupling a gap in r²SCAN+rVV10 is usually too narrow, so it needn't be nearer the real one than the gap without."], "caution": "Some of these results are doubtful; see the notes after them.", "values": {"refractive_index_at_long_wavelengths": 2.81, "electronic_permittivity": 7.89, "refractive_index_at_589_nm": 3.17, "refractive_index_at_589_nm_by_polarisation": {"perpendicular to the ab plane": 2.74, "along a": 3.36, "along b": 3.36}, "birefringence_at_long_wavelengths": 0.401, "birefringence_at_589_nm": 0.625, "abbe_number": null, "onset_of_direct_absorption_at_1_per_μm_eV": 2.34, "onset_above_band_gap_eV": 0.34, "onset_of_direct_absorption_at_10_per_μm_eV": 2.68, "direct_absorption_at_589_nm_per_μm": 0.054, "efficiency_of_an_ideal_solar_cell_0.5_μm_thick_by_direct_absorption_percent": 14.1}, "structure": {"cell": {"a": 7.096, "b": 12.29, "c": 7.128, "beta": 109.34}, "sites": [["Na", "2a", 0, 0, 0], ["Na", "4g", 0, 0.3286, 0], ["Pa", "2d", 0, 0.5, 0.5], ["Ge", "4h", 0, 0.1653, 0.5], ["Se", "4i", 0.2472, 0, 0.7259], ["Se", "8j", 0.2392, 0.3362, 0.7259]], "relaxed_in": "r²SCAN+rVV10", "starting_structure": "a calculated one from the Alexandria database"}, "ground_state": {"method": "r²SCAN+rVV10", "program": "dft", "energy_above_hull_meV_per_atom": 19, "magnetic_order": "none"}, "notes_on_the_results": {"notes": ["Every transition is moved up by 0.77 eV, which makes the least direct gap 2.08 eV, as in HSE06. The band gap in HSE06 is 2.00 eV, and without phonons nothing is absorbed between the two.", "The transition across r²SCAN+rVV10's least direct gap, at the zone-boundary point k = (0, 1, 0), is forbidden or nearly so: its Kane energy 2|p|²/m is under 0.01 eV. The first transition at that point whose mean Kane energy is 1 eV or more lies 1.51 eV higher.", "The polarisations' onsets lie close together: their spread, from where one reaches 1 per μm to where all do, is 0.07 eV.", "Up to 9 eV, the mean ε₂, smoothed by 0.1 eV, has peaks of 13 at 3.9 eV, 15 at 5.3 eV and 6.2 at 8.0 eV.", "Light of 589 nm lies above the direct gap, so the index there is the real part of a complex one, which we haven't tested and which can change fast with the wavelength. The mean index rises by 0.4720 from 656 to 486 nm, for an Abbe number of 4.6, which doesn't count, since the crystal absorbs at or near those wavelengths.", "Sunlight (AM1.5G) offers 14.5 mA/cm² above the band gap of 2.00 eV, of which a film 500 nm thick on a mirror, with no reflection at its front, absorbs 9.1 by direct transitions. With only the radiative loss of a perfect absorber with that gap, a film's efficiency would be 14.1%.", "Spin–orbit coupling, which is left out, narrows the least direct gap by 0.14 eV, and may move the onsets by as much."]}, "run_times": {"this_property": ["HSE06 single point with band energies (12 atoms, 63 k-points, bands at 6 k-points): 4.9 min on 16 vCPUs (Intel Xeon).", "r²SCAN+rVV10 single point with independent-particle optics (12 atoms, 63 k-points, 148 bands, k·p interpolation between the k-points): 2.1 min on 4 vCPUs (Intel Xeon).", "r²SCAN+rVV10 single point with independent-particle optics (12 atoms, 63 k-points, 1 k-point for the optics, 31 empty bands): 58 s on 4 vCPUs (Intel Xeon).", "Together these used 91 vCPU-minutes."]}}